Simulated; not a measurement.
{"formula": "Nd3Te4", "space_group": "I-43d", "property": "relaxed structure and ground state", "method": {"name": "revPBE+D3", "program": "our DFT code", "in_general": "The crystal is relaxed with density functional theory in our DFT code, a plane-wave PAW code, using revPBE+D3, with spin. That is revPBE, a GGA functional, with the D3(BJ) correction for dispersion forces. DFT starts from a learned potential's guess (PET-MAD or PET-OMat) where that lies near the starting structure, and from the starting structure too where the guess goes far. A few collinear magnetic orders are tried wherever a moment survives, and the relaxation keeps the starting symmetry unless such an order lowers it. All this is at 0 K, for perfectly ordered crystals, without zero-point energy, spin–orbit coupling or a Hubbard U.", "caveats": ["Holding 4f in the core can leave false steps in formation energy against La and Lu, which keep it in the valence. We haven't measured them in revPBE+D3. A frozen 4f shell overstates the lanthanides' contraction. In our r²SCAN tests against measured cells, insulators' volumes were typically 2% too large with Pr or Nd and 1 to 2% too small with Dy to Tm, against 0.5% too large with Y, La or Lu.", "Our PAW files hold the 4f electrons of Nd in the core, as those of a trivalent ion, so its 4f moments and levels are left out unless a method treats that shell by name."]}, "notes": ["Nd is calculated as trivalent, with its 4f electrons held in the core, so their moment and levels are left out. Its PAW file is pslibrary's, regenerated by Quantum ESPRESSO 7.5's atomic code with an added f projector that was set by agreement with VASP.", "Holding 4f in the core can leave false steps in formation energy against La and Lu, which keep it in the valence. We haven't measured them in revPBE+D3. A frozen 4f shell overstates the lanthanides' contraction. In our r²SCAN tests against measured cells, insulators' volumes were typically 2% too large with Pr or Nd and 1 to 2% too small with Dy to Tm, against 0.5% too large with Y, La or Lu."], "values": {"volume_Å3_per_atom": 29.3, "density_g_per_cm3": 7.64, "formation_energy_eV_per_atom": -1.491, "band_gap_eV": 0.0, "magnetic_order_without_4f_moments": "none"}, "structure": {"cell": {"a": 9.361}, "sites": [["Nd", "12a", 0.375, 0, 0.25], ["Te", "16c", 0.0759, 0.0759, 0.0759]], "relaxed_in": "revPBE+D3", "starting_structure": "a measured one from the Crystallography Open Database", "before_relaxation": {"space_group": "I-43d", "cell": {"a": 9.43}, "sites": [["Nd", "12a", 0.375, 0, 0.25], ["Te", "16c", 0.083, 0.083, 0.083]]}}, "measured": ["Measured at an unlisted temperature: a = 9.430 Å (Inorganic Materials (USSR) 2, 1506, 1966; COD 1539507). The relaxed volume is 2.2% smaller. In the measured cell, the relaxed fractional coordinates put every atom within 0.12 Å of its measured place."], "notes_on_the_results": {"notes": ["Relaxed Nd₃Te₄: space group I-43d, 14 atoms in the primitive cell, 29.30 Å³ per atom, 7.64 g/cm³", "Neighbours: Nd has 8 Te (4 at 3.17 and 4 at 3.32 Å). Te has 6 Nd (3 at 3.17 and 3 at 3.32 Å).", "Formation energy: −1.491 eV per atom, from double hcp Nd (space group P6_3/mmc) and trigonal Te (space group P3_121).", "Magnetism: no moments. No lower state came from starting with parallel or opposed spins. Nd's 4f moment is left out, since its 4f electrons are held in the core.", "Band gap (revPBE+D3): none, so it is a metal. The density of states at the Fermi level, averaged over about 0.1 eV, is 0.66 per eV per atom."]}, "run_times": {"this_calculation": ["Our DFT code, revPBE+D3 single point, 9 runs (14 atoms): from 7 s (5×5×5 k-mesh, light settings) to 55 s (5×5×5 k-mesh, spin-polarised, light settings) on 4 vCPUs, summing to 3.9 min.", "Our DFT code, revPBE+D3 single point, 3 runs (spin-polarised, light settings): from 30 s (14 atoms, 5×5×5 k-mesh) to 1.8 min (28 atoms, 54 k-points) on 16 vCPUs, summing to 3.5 min.", "Our DFT code, revPBE+D3 relaxation (14 atoms, 5×5×5 k-mesh, 5 steps): 2.0 min on 4 vCPUs (Intel Xeon).", "Our DFT code, revPBE+D3 single point with band energies (14 atoms, 5×5×5 k-mesh, bands at 29 k-points): 59 s on 4 vCPUs (Intel Xeon).", "s-dftd3, D3 dispersion energies at several volumes (14 atoms): 1 s on 4 vCPUs (Intel Xeon).", "Together these used 84 vCPU-minutes."]}}